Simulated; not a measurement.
{"formula": "Ti(NO3)4", "space_group": "P2_1/c", "property": "a calculation that gave no result", "of": {"calculation": "a search for hops in a learned potential", "settings": {"ion": "O", "by": "vacancy", "charge": 0}}, "method": {"name": "a search for hops in a learned potential, for the crystal as relaxed in r²SCAN+rVV10", "program": "UPET 0.3.1, and the DFT code"}, "notes": ["The remaining notes are on the crystal's structure and ground state.", "In a wide-gap oxide of Ti, V, Nb, Ta, Mo or W, the gap in r²SCAN+rVV10 is typically 0 to 15% below the measured edge of absorption, by our tests."], "structure": {"cell": {"a": 7.606, "b": 13.231, "c": 10.017, "beta": 124.67}, "sites": [["Ti", "4e", 0.1763, 0.1717, 0.4583], ["N", "4e", 0.0087, 0.5496, 0.2742], ["N", "4e", 0.142, 0.7448, 0.0623], ["N", "4e", 0.4017, 0.1734, 0.0308], ["N", "4e", 0.4908, 0.0648, 0.6583], ["O", "4e", 0.012, 0.6821, 0.9523], ["O", "4e", 0.0156, 0.0372, 0.3637], ["O", "4e", 0.0926, 0.7375, 0.6648], ["O", "4e", 0.0764, 0.1332, 0.2238], ["O", "4e", 0.0968, 0.0083, 0.8836], ["O", "4e", 0.2891, 0.7171, 0.5705], ["O", "4e", 0.3022, 0.2155, 0.8909], ["O", "4e", 0.334, 0.0835, 0.6684], ["O", "4e", 0.3534, 0.2154, 0.1232], ["O", "4e", 0.3566, 0.5163, 0.7465], ["O", "4e", 0.4637, 0.1061, 0.5299], ["O", "4e", 0.4749, 0.6057, 0.4268]], "relaxed_in": "r²SCAN+rVV10", "starting_structure": "a measured one from the Crystallography Open Database"}, "ground_state": {"method": "r²SCAN+rVV10", "program": "dft", "energy_above_hull_meV_per_atom": 0, "magnetic_order": "none"}, "notes_on_the_results": {"notes": ["No barrier is given for O by vacancies in a neutral cell, since the search in the learned potential failed to reach the saddle of a hop that may decide the barrier, and a second search, in PET-OMat, gave no sound path either. So DFT had no sound path to calculate. The search ran in the learned potential PET-MAD, in a supercell of 68 atoms that repeats every 7.6 Å, with the crystal's lattice held. The vacancy and its saddles were then relaxed again in a cell of 272 atoms (15.7 Å), whose energies are given. The potential has no notion of charge. The vacancy is lowest at O10. It is 0.01 eV higher when split, with one O between two empty sites, O1 and O6, that lie 2.19 Å apart (that O has 1 N at 1.18 Å and 1 O at 2.18 Å); 0.04 eV higher when split, with one O between two empty sites, O10 and O8, that lie 2.18 Å apart (that O has 1 N at 1.18 Å and 1 O at 2.18 Å); 0.04 eV higher when split, with one O between two empty sites, O2 and O4, that lie 2.13 Å apart (that O has 1 N at 1.71 Å and 1 Ti at 1.73 Å); and 0.04 eV higher at O6. A plain vacancy at O1 or O11 or O2 or O3 or O4 or O8 or O9 isn't stable. Energies are counted from the vacancy's lowest form. The vacancy's lowest hops are one from the split form on O10/O8 to the split form on O11/O8, in which the vacancy only turns in place, 2 atoms moving by 0.96 and 0.95 Å, with its saddle at 0.35 eV in the smaller cell; one from the split form on O2/O4 to the split form on O2/O5, in which the vacancy only turns in place, 2 atoms moving by 0.96 and 0.84 Å, at 0.36 eV; one from the split form on O7/O9 to the split form on O12/O9, in which the vacancy only turns in place, 2 atoms moving by 1.26 and 1.00 Å, at 0.42 eV; one from O5 to the split form on O2/O5, of 1.50 Å, at 0.48 eV; one from the split form on O11/O8 to the split form on O10/O11, in which the vacancy only turns in place, 2 atoms moving by 1.57 and 1.23 Å, at 0.51 eV in the smaller cell. A saddle that is given only for the smaller cell couldn't be followed into the larger. Of 160 candidate hops, 15 were followed to a saddle, and 1 of those proved to be several hops in a row. Halfway along, and roughly relaxed by the potential in the smaller cell, 3 hops whose saddles weren't reached lie at 0.27 eV, 0.30 eV and 0.32 eV. The search broke down there, so that is no result. Every barrier, place, length and energy here, but the perfect crystal's, comes from structures that the learned potential relaxed and DFT didn't. Fixed settings of the search for hops, unless a run says otherwise: BFGS relaxes the defect's forms to 0.015 eV/Å or for 150 steps, whichever comes first. A band starts with 5 to 9 images between its ends, and has springs of 1 eV/Å² and the improved tangent. FIRE moves it to 0.3 eV/Å or for 25 steps, and then, with its top image climbing and looser limits for the others, to 0.04 eV/Å or for 80 steps. A band that passes a resting place is split there. A top image that hasn't settled is then moved on its own, by BFGS. A hop is given up if its ends relax to other places, if over 0.12 eV/Å is left on its top image, or if an atom jumps over 2.2 Å between images. In a larger cell BFGS relaxes each form and saddle to 0.01 eV/Å or for 110 steps, with a saddle kept from moving along its band. Any band still running 120 minutes into the search is stopped, and so is any relaxation at 180 minutes. Within one search, any second potential only recalculates the energies, with no atom moved, and its figures aren't given here.", "The remaining notes are on the crystal's structure and ground state.", "Its volume ends 8% smaller than in the measured structure from which it began. The calculation leaves out thermal and zero-point expansion."]}, "run_times": {"this_calculation": ["The learned potential PET-MAD, relaxations and nudged elastic bands for a vacancy's hops (67 atoms, at least 15 paths, minima and saddles relaxed again with 271 atoms): 2.1 h on 16 vCPUs (AMD EPYC).", "The learned potential PET-OMat, relaxations and nudged elastic bands for a vacancy's hops (67 atoms, at least 12 paths, minima and saddles relaxed again with 271 atoms): 2.1 h on 16 vCPUs (Intel Xeon).", "Together these used 67 vCPU-hours."]}}